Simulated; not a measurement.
{"material": "amorphous ZrSiO₄", "defect": "holes trapped by the film itself, singly and as a closed-shell pair", "method": "These results are calculated by density functional theory, in the hybrid HSE06 unless a key names another functional. The film is modelled by 6 periodic cells, with no surface, which were chosen from 8 for a low energy, a wide gap and few dangling bonds. First the learned potential PET-MAD-S 1.6 quenched them from the melt at about 70 K/ps, with springs to keep hot anions from pairing. r²SCAN then aged each by keeping whichever of over 100 local disturbances lowered it, and r²SCAN+rVV10 relaxed it to zero stress. Plain r²SCAN then relaxed its atoms once more. Each site is one cell, with the deepest trap that was found in it at each charge. A pair can lie elsewhere than a single carrier, or switch several bonds, so U needn't be one trap's. Our plane-wave PAW DFT code relaxed each charge at fixed volume and spin, first in r²SCAN (500 eV) from distorted starts and from the neighbouring charges' structures, and then in HSE06 (450 eV) from the best of those, at Γ. Spin–orbit coupling and zero-point motion are left out. Charged cells have Kumagai and Oba's correction, and vertical levels that of Gake et al., both in our own code, with the film's dielectric constants from perturbation theory in r²SCAN, at Γ in one to three of its cells.", "known_error": "In our tests, mostly on vacancies, H and main-group guests in oxides and nitrides, a site's thermodynamic level in HSE06 moved by 0.05 eV in VASP at the same structures (root mean square), by 0.2 in a cell four times as large, and by 0.2 with 60% more starts, which moved a mean of six sites by 0.1. Most hardly moved, and a few by 1 eV or more. Those starts moved HSE06's vertical levels by 0.4 eV, and formation energies in both HSE06 and r²SCAN by 0.2, apart from two sites in Si₃N₄. Where we compared them, HSE06's gaps of such cells lay from about 1.5 eV under measured ones (SiO₂ and AlN) to about 1 over (Nb₂O₅), so whether a level near an edge is in a real film's gap isn't settled.", "check_against_measurements": "In HSE06, eleven vertical levels in amorphous oxides were 0.9 eV from measured absorption, photoemission and detrapping energies (root mean square), which misses our bar of 0.6, though an absorption also has the attraction that these leave out. The error in a change was 1.2 eV, against 2.1 for predicting none. HSE06's thermodynamic levels in two silicate glasses failed against redox potentials in melts: under 80% of pairs were in order, and changes were worse than predicting none. A melt compensates each charge and these cells don't, and the errors follow the defect's charge, by about 1 eV for each unit.", "definitions": "A level is the Fermi level at which two relaxed charges are equal in energy, whatever barrier lies between them. A vertical level keeps the atoms of its first charge, and has no attraction between electron and hole. Each method's edges are its own highest filled and lowest empty levels of the same cell with nothing added. They can be tail states, and they and the film's own traps can lie on the miscoordinated atoms that a fast quench leaves. U is the level at which a charge gains an electron less that at which it loses one. A carrier counts as spread if under about half of it lies in a sphere of 15 atoms' volume. So small a cell can't hold a shallow, hydrogen-like state. A state with no unpaired electron is spin-restricted. Each method has its own state of each charge, which is the lowest that it found, except that one with a spread carrier has to be 0.7 eV lower to count. Charges that weren't tried can be lower, as the film itself can trap further carriers. A bond is any contact within 0.45 Å of the covalent radii's sum that no third atom bridges at over 80°. An atom's spin or share is that in its Voronoi cell.", "charges_tried": ["+2", "+1", "0"], "site": "1 of 6", "the_host_cells_atoms_by_number_of_bonds_in_r2scan": {"O": {"2": 33, "3": 36, "4": 3}, "Si": {"4": 18}, "Zr": {"5": 2, "6": 8, "7": 8}}, "structure_before_relaxing_made_from_the_r2scan_host": {"lattice_angstrom": [[11.084, 0.265, -0.068], [0.266, 10.973, -0.042], [-0.077, -0.032, 11.637]], "positions_angstrom": {"O1": [9.82, 7.13, 3.69], "O2": [6.81, 10.39, -0.11], "O3": [0.65, 6.3, 7.88], "O4": [3.04, 5.74, 3.39], "O5": [5.1, 5.88, 1.93], "O6": [3.77, 9.4, 2.96], "O7": [9.84, 10.8, 1.28], "O8": [6.15, 8.23, 4.03], "O9": [10.54, 1.87, 10.4], "O10": [9.14, 4.56, 3.2], "O11": [3.61, 0.54, 6.44], "O12": [2.41, 5.33, 5.92], "O13": [9.44, 2.36, 5.81], "O14": [3.63, 9.75, 8.67], "O15": [0.62, 1.64, 1.38], "O16": [1.26, 1.11, 7.42], "O17": [5.19, 9.36, 6.3], "O18": [3.4, 1.99, 8.78], "O19": [8.19, 1.02, 10.53], "O20": [6.31, 7.93, 1.06], "O21": [9.7, 0.48, 8.25], "O22": [0.41, 2.14, 4.1], "O23": [9.75, 4.09, 0.67], "O24": [5.47, 8.5, 10.26], "O25": [9.22, 1.44, 3.34], "O26": [6.6, 11.03, 8.93], "O27": [5.15, 2.72, 3.49], "O28": [2.81, 7.47, 1.52], "O29": [5.91, 5.91, 10.99], "O30": [4.7, 3.52, 0.77], "O31": [2.58, 11.62, 3.25], "O32": [2.23, 10.15, 1.15], "O33": [3.21, 5.61, 11.14], "O34": [-0.2, 10.83, 5.17], "O35": [10.44, 7.26, 10.0], "O36": [5.66, 1.77, 10.92], "O37": [8.77, 8.61, 8.5], "O38": [7.02, 0.33, 2.56], "O39": [8.23, 7.01, 6.43], "O40": [6.8, 1.05, 5.56], "O41": [7.72, 5.67, 1.35], "O42": [0.64, 8.27, 0.5], "O43": [2.64, 7.86, 10.18], "O44": [11.5, 5.07, 9.98], "O45": [0.98, 8.96, 3.02], "O46": [5.12, 11.03, 4.19], "O47": [3.79, 7.74, 5.06], "O48": [10.28, 8.83, 6.35], "O49": [7.5, 3.05, 1.66], "O50": [4.28, 0.6, 1.42], "O51": [0.59, 4.91, 3.74], "O52": [8.47, 2.7, 8.61], "O53": [1.67, 10.47, 10.31], "O54": [1.19, 5.09, 0.95], "O55": [7.66, 9.38, 6.22], "O56": [7.71, 4.5, 6.45], "O57": [4.53, 4.56, 9.02], "O58": [5.95, 7.52, 7.99], "O59": [5.62, 3.04, 6.74], "O60": [8.12, 8.2, 10.94], "O61": [3.11, 2.89, 6.31], "O62": [2.38, 3.17, 2.58], "O63": [5.27, 5.6, 5.72], "O64": [3.52, 6.6, 7.83], "O65": [8.94, 9.84, 3.62], "O66": [9.41, 5.48, 8.22], "O67": [10.05, 5.34, 5.6], "O68": [1.21, 8.91, 8.28], "O69": [1.12, 7.1, 4.92], "O70": [1.86, 9.39, 5.95], "O71": [2.33, 3.05, 11.3], "O72": [10.15, 9.88, 10.37], "Si73": [9.38, 8.56, 10.0], "Si74": [1.81, 5.68, 4.46], "Si75": [3.42, 10.78, 2.12], "Si76": [9.24, 1.53, 9.41], "Si77": [8.89, 5.51, 6.68], "Si78": [2.78, 1.64, 7.34], "Si79": [8.79, 8.51, 6.91], "Si80": [10.12, 5.56, 3.99], "Si81": [6.32, 6.26, 0.89], "Si82": [6.64, 0.58, 10.47], "Si83": [10.74, 6.03, 8.91], "Si84": [1.71, 8.65, 1.64], "Si85": [10.19, 1.62, 4.61], "Si86": [8.52, 4.29, 1.71], "Si87": [2.29, 9.29, 9.44], "Si88": [1.38, 1.95, 2.82], "Si89": [8.92, 11.12, 2.53], "Si90": [6.65, 8.75, 11.36], "Zr91": [0.4, 3.31, -0.05], "Zr92": [5.95, 7.39, 5.97], "Zr93": [6.93, 10.21, 4.43], "Zr94": [1.34, 6.52, 11.27], "Zr95": [3.6, 9.84, 5.12], "Zr96": [5.77, 2.05, 1.76], "Zr97": [4.45, 6.58, 9.76], "Zr98": [10.69, 8.82, 4.27], "Zr99": [4.88, 1.88, 5.24], "Zr100": [4.35, 7.42, 3.09], "Zr101": [1.96, 7.36, 6.81], "Zr102": [3.2, 4.63, 1.51], "Zr103": [4.08, 3.05, 10.37], "Zr104": [0.37, 10.51, 7.14], "Zr105": [11.0, 0.06, 11.61], "Zr106": [4.13, 4.61, 6.97], "Zr107": [7.69, 2.56, 6.78], "Zr108": [5.52, 9.49, 8.31]}}, "gap_in_hse06_ev": 5.65, "gap_in_r2scan_ev": 4.43, "levels": [{"charges": "+2/+1", "above_valence_edge_in_hse06_ev": 1.19, "below_conduction_edge_in_hse06_ev": 4.46, "above_valence_edge_in_r2scan_ev": 0.22}, {"charges": "+1/0", "above_valence_edge_in_hse06_ev": 0.93, "below_conduction_edge_in_hse06_ev": 4.72, "above_valence_edge_in_r2scan_ev": 0.23}, {"charges": "+2/0", "above_valence_edge_in_hse06_ev": 1.06, "below_conduction_edge_in_hse06_ev": 4.59, "above_valence_edge_in_r2scan_ev": 0.22}], "vertical_levels": [{"from_charge": "+1", "to_charge": "0", "above_valence_edge_in_hse06_ev": 2.92, "below_conduction_edge_in_hse06_ev": 2.73}], "u_by_charge_in_hse06_ev": {"+1": -0.26}, "gained_by_the_glass_itself_in_r2scan_ev": 0.02, "states_in_hse06": [{"charge": "+2", "unpaired_electrons": 0, "carriers": "bound", "lowest_of_the_charges_tried_at_fermi_levels": "below 1.06 eV", "correction_included_in_hse06_ev": 0.54, "new_bonds_between_anions": ["O30–O71 at 1.46 Å"], "trapped_pairs": [{"what": "two holes, in a new bond", "mainly_on": [{"atom": "O30", "bonds": "O at 1.46, Zr at 2.10, Zr at 2.23, Zr at 2.38 Å"}, {"atom": "O71", "bonds": "O at 1.46, Zr at 2.10 Å"}]}], "unpaired_electrons_tried_in_either_method": [0], "starts": {"HSE06": 2, "r²SCAN": 27}, "largest_force_ev_per_angstrom": 0.016, "relaxed_positions_of_atoms_that_moved_over_0.15_angstrom": {"O2": [6.74, 10.53, -0.13], "O3": [0.94, 6.34, 8.42], "O4": [2.94, 5.75, 3.52], "O6": [3.67, 9.32, 3.07], "O8": [6.06, 8.2, 4.23], "O12": [2.29, 5.26, 6.03], "O14": [3.88, 10.03, 8.94], "O15": [0.7, 1.77, 1.33], "O17": [4.86, 9.19, 6.57], "O18": [3.36, 2.45, 8.61], "O23": [9.55, 4.07, 0.67], "O26": [6.65, 11.21, 8.87], "O27": [5.13, 2.49, 3.36], "O28": [3.0, 7.3, 1.53], "O30": [4.42, 3.41, 0.72], "O32": [2.13, 9.93, 1.18], "O33": [3.27, 5.31, 10.6], "O35": [10.21, 7.1, 10.02], "O36": [5.75, 1.95, 10.86], "O37": [8.65, 8.65, 8.6], "O42": [0.89, 7.84, 0.25], "O43": [2.9, 7.84, 10.04], "O44": [11.3, 4.85, 9.95], "O45": [0.9, 8.5, 2.86], "O46": [5.16, 10.86, 4.3], "O47": [3.65, 7.69, 5.13], "O48": [10.14, 8.91, 6.42], "O49": [7.28, 3.12, 1.64], "O50": [4.24, 0.39, 1.43], "O54": [1.32, 4.98, 0.68], "O55": [7.44, 9.44, 6.42], "O57": [5.0, 4.68, 8.77], "O58": [6.03, 7.5, 8.11], "O60": [8.13, 8.33, 11.13], "O61": [3.13, 2.86, 6.07], "O63": [5.19, 5.53, 5.55], "O64": [3.73, 6.6, 7.61], "O66": [9.47, 5.49, 8.04], "O68": [1.55, 9.02, 8.18], "O69": [0.98, 7.01, 5.12], "O70": [1.7, 9.32, 5.77], "O71": [3.1, 2.9, 11.76], "O72": [10.26, 9.75, 10.42], "Si74": [1.69, 5.63, 4.56], "Si75": [3.32, 10.63, 2.11], "Si79": [8.67, 8.55, 7.0], "Si84": [1.74, 8.33, 1.51], "Si86": [8.33, 4.32, 1.74], "Si87": [2.52, 9.36, 9.46], "Zr91": [0.13, 3.36, 0.05], "Zr92": [5.68, 7.33, 6.11], "Zr94": [1.53, 6.34, 10.74], "Zr96": [5.79, 1.75, 1.72], "Zr97": [4.72, 6.65, 9.56], "Zr102": [3.08, 4.74, 1.65], "Zr103": [4.35, 3.35, 10.13], "Zr106": [4.16, 4.53, 6.85], "Zr108": [5.68, 9.55, 8.37]}}, {"charge": "+1", "unpaired_electrons": 1, "carriers": "bound", "correction_included_in_hse06_ev": 0.14, "atoms_with_most_spin": [{"atom": "O71", "spin": 0.9, "bonds": "Zr at 2.09, Zr at 2.29 Å"}], "other_minima": [{"uncorrected_energy_over_this_in_hse06_ev": 0.22, "unpaired_electrons": 1}, {"uncorrected_energy_over_this_in_hse06_ev": 0.25, "unpaired_electrons": 1}, {"uncorrected_energy_over_this_in_hse06_ev": 0.47, "unpaired_electrons": 1}, {"uncorrected_energy_over_this_in_hse06_ev": 0.57, "unpaired_electrons": 1}], "unpaired_electrons_tried_in_either_method": [1], "starts": {"HSE06": 7, "r²SCAN": 8}, "largest_force_ev_per_angstrom": 0.015, "relaxed_positions_of_atoms_that_moved_over_0.15_angstrom": {"O2": [6.74, 10.53, -0.13], "O3": [0.95, 6.35, 8.42], "O4": [3.02, 5.7, 3.58], "O6": [3.71, 9.33, 3.09], "O8": [6.06, 8.21, 4.27], "O12": [2.29, 5.27, 6.09], "O14": [3.85, 10.04, 8.98], "O17": [4.85, 9.21, 6.62], "O18": [3.31, 2.59, 8.47], "O26": [6.61, 11.21, 8.88], "O27": [5.1, 2.6, 3.38], "O28": [3.02, 7.29, 1.59], "O30": [4.4, 3.46, 0.73], "O32": [2.19, 9.92, 1.19], "O33": [3.29, 5.35, 10.72], "O35": [10.23, 7.16, 10.01], "O36": [5.67, 1.94, 10.87], "O37": [8.65, 8.69, 8.59], "O42": [0.88, 7.83, 0.32], "O43": [2.88, 7.84, 10.07], "O44": [11.29, 4.91, 9.99], "O45": [0.93, 8.56, 2.89], "O46": [5.15, 10.9, 4.32], "O47": [3.66, 7.7, 5.17], "O48": [10.15, 8.91, 6.42], "O49": [7.35, 3.13, 1.63], "O50": [4.24, 0.45, 1.46], "O54": [1.41, 4.95, 0.7], "O55": [7.46, 9.47, 6.4], "O57": [4.93, 4.65, 8.89], "O58": [6.04, 7.51, 8.16], "O60": [8.12, 8.33, 11.1], "O61": [3.13, 2.87, 5.96], "O64": [3.74, 6.61, 7.67], "O66": [9.47, 5.52, 8.06], "O68": [1.54, 9.03, 8.19], "O69": [1.02, 7.03, 5.12], "O70": [1.71, 9.35, 5.79], "O71": [2.28, 2.67, 10.88], "Si74": [1.74, 5.63, 4.6], "Si75": [3.36, 10.64, 2.14], "Si78": [2.74, 1.79, 7.16], "Si79": [8.66, 8.58, 6.99], "Si84": [1.77, 8.34, 1.55], "Si87": [2.49, 9.35, 9.49], "Si90": [6.65, 8.87, 11.47], "Zr92": [5.66, 7.32, 6.17], "Zr94": [1.52, 6.33, 10.81], "Zr97": [4.72, 6.63, 9.63], "Zr100": [4.36, 7.37, 3.26], "Zr102": [3.19, 4.74, 1.68], "Zr103": [4.17, 3.34, 10.27], "Zr108": [5.65, 9.56, 8.42]}}, {"charge": "0", "unpaired_electrons": 0, "lowest_of_the_charges_tried_at_fermi_levels": "above 1.06 eV", "unpaired_electrons_tried_in_either_method": [0], "starts": {"HSE06": 2, "r²SCAN": 3}, "largest_force_ev_per_angstrom": 0.018}]}